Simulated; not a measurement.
{"series": "Knocking Si, kicked with any ligands of its own, off Si₀.₅Ge₀.₅, along the normal", "what_changes": "the face and its ending, and with them the slab", "about": "These values are gathered from the members' own records, and the series may have further members that aren't given here. A pair of members is compared in the methods that have both. The methods disagree on it if two put it in opposite orders, each by more than any stated margin, and it's otherwise too close to tell if one is within that margin. Signs are counted likewise. A percentage is null where the mean size is within the margin. Agreement between methods doesn't show that they're right.", "quantities": [{"quantity": "the least kick that takes it off, in eV", "methods_and_checks": ["Molecular dynamics in r²SCAN in VASP, on few k-points, with each threshold found to within 3%. Where surfaces are compared, each has one site, chosen for its few bonds to the host, and beside a foreign atom if any is. It needn't be the easiest site. A group's atoms all get the same velocity, and the threshold for a recoil of just one of them could be quite different. A sample was searched again in other functionals. Three thresholds in r²SCAN were checked against electron-beam damage. A threshold's largest part is the energy to free an atom, which was checked by 24 elements' cohesive energies, without zero-point or spin–orbit terms. In r²SCAN those are a mean of 0.36 eV (6%) off, and the differences between elements 0.51 eV (25%), of which 94% have the right sign. The three thresholds meet the marks that were set beforehand, and those differences miss theirs, of 20%. Neither check has a surface of this sort, so it's unchecked."], "members": [{"member": "Si₀.₅Ge₀.₅(100), with OH on each dimer's Si and H on its Ge, on alternate sides of the row: Si(OH) from atom 52, with 3 bonds to Ge", "note": "After a weaker kick it comes back while moving fast sideways, and might then bounce off.", "r²SCAN": 7.34}, {"member": "Si₀.₅Ge₀.₅(100)-(2×1), with one Cl on each dimer atom: SiCl from atom 52, with 3 bonds to Ge", "r²SCAN": 7.35}, {"member": "Si₀.₅Ge₀.₅(100)-(2×1), with one H on each dimer atom: SiH from atom 52, with 3 bonds to Ge", "r²SCAN": 8.15}, {"member": "bare Si₀.₅Ge₀.₅(100), with buckled dimers (p(2×2)): Si from atom 52, with 3 bonds to Ge", "r²SCAN": 6.22}]}, {"quantity": "the frozen removal energy, in eV", "methods_and_checks": ["In VASP, on few k-points. The energy to take the kicked atoms far away with every atom frozen, theirs and the slab's, as single points on the r²SCAN structure. The slab and the free atoms are each neutral, and each the lowest that a few starting spins led to. The other methods start from r²SCAN's electronic states, and only rVV10 has long-range dispersion. Nothing relaxes, so it's more than a desorption energy. It can't be measured."], "members": [{"member": "Si₀.₅Ge₀.₅(100), with OH on each dimer's Si and H on its Ge, on alternate sides of the row: Si(OH) from atom 52, with 3 bonds to Ge", "r²SCAN": 5.71, "r²SCAN+rVV10": 5.9, "PBEsol": 5.64, "RPBE": 4.79, "HSE06": 5.78}, {"member": "Si₀.₅Ge₀.₅(100)-(2×1), with one Cl on each dimer atom: SiCl from atom 52, with 3 bonds to Ge", "r²SCAN": 5.61, "r²SCAN+rVV10": 5.88, "PBEsol": 5.48, "RPBE": 4.58, "HSE06": 5.65}, {"member": "Si₀.₅Ge₀.₅(100)-(2×1), with one H on each dimer atom: SiH from atom 52, with 3 bonds to Ge", "r²SCAN": 6.52, "r²SCAN+rVV10": 6.67, "PBEsol": 6.53, "RPBE": 5.66, "HSE06": 6.6}, {"member": "bare Si₀.₅Ge₀.₅(100), with buckled dimers (p(2×2)): Si from atom 52, with 3 bonds to Ge", "r²SCAN": 5.94, "r²SCAN+rVV10": 6.1, "PBEsol": 6.21, "RPBE": 5.18, "HSE06": 6.0}], "agreement": {"margin": 0.1, "all methods": {"on_each_member's_sign": {"agree": 4, "disagree": 0}, "on_each_pair's_order": {"agree": 5, "disagree": 0, "too_close_to_tell": 1}}, "r²SCAN+rVV10 against r²SCAN": {"on_each_member's_sign": {"agree": 4, "disagree": 0}, "on_each_pair's_order": {"agree": 5, "disagree": 0, "too_close_to_tell": 1}, "mean_difference": 0.192, "mean_absolute_difference_as_percent_of_the_mean_size": 3.2, "mean_absolute_difference_in_changes_between_members_as_percent_of_their_mean_size": 13.2}, "PBEsol against r²SCAN": {"on_each_member's_sign": {"agree": 4, "disagree": 0}, "on_each_pair's_order": {"agree": 5, "disagree": 0, "too_close_to_tell": 1}, "mean_difference": 0.02, "mean_absolute_difference_as_percent_of_the_mean_size": 2.0, "mean_absolute_difference_in_changes_between_members_as_percent_of_their_mean_size": 43.2}, "RPBE against r²SCAN": {"on_each_member's_sign": {"agree": 4, "disagree": 0}, "on_each_pair's_order": {"agree": 5, "disagree": 0, "too_close_to_tell": 1}, "mean_difference": -0.893, "mean_absolute_difference_as_percent_of_the_mean_size": 15.0, "mean_absolute_difference_in_changes_between_members_as_percent_of_their_mean_size": 29.4}, "HSE06 against r²SCAN": {"on_each_member's_sign": {"agree": 4, "disagree": 0}, "on_each_pair's_order": {"agree": 5, "disagree": 0, "too_close_to_tell": 1}, "mean_difference": 0.0625, "mean_absolute_difference_as_percent_of_the_mean_size": 1.1, "mean_absolute_difference_in_changes_between_members_as_percent_of_their_mean_size": 4.4}}}]}